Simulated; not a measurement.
{"formula": "CaAlSn2", "space_group": "I4/mmm", "property": "Mössbauer parameters", "of": {"nucleus": "119Sn"}, "method": {"name": "r²SCAN", "program": "dft", "known_error": "In our tests its isomer shifts missed 27 measured ones by 0.12 mm/s on average, and its splittings were typically a quarter off, and too large for tin(II)."}, "notes": ["The parameters are for atoms at rest. Velocities are for the γ ray of 23.87 keV. The splitting has the sign of eQVzz, for the excited level's tabulated quadrupole moment Q of −132 mb (Stone, IAEA, INDC(NDS)-0833, 2021). A site's number counts its element's sites in the structure's order.", "The isomer shift is against CaSnO₃ or SnO₂, from the density at the nucleus by a straight line that is fitted to the measured shifts of 27 sites. How well it ranks similar crystals hasn't been tested.", "Spin–orbit coupling is left out, which can move the gradients at and beside Sn. In our tests it moved some heavy elements' by next to nothing, and Bi's in Bi₂Se₃ by over half."], "values": {"sites": {"Sn1": {"isomer_shift_mm_per_s": 2.26, "quadrupole_splitting_mm_per_s": 1.38, "Vzz_1e21_V_per_m2": -15.9, "asymmetry": 0.54, "Vzz_axis": "along c"}, "Sn2": {"isomer_shift_mm_per_s": 2.14, "quadrupole_splitting_mm_per_s": -0.37, "Vzz_1e21_V_per_m2": 4.48, "asymmetry": 0, "Vzz_axis": "along c"}}, "mean_isomer_shift_mm_per_s": 2.2}, "structure": {"cell": {"a": 4.297, "c": 22.77}, "sites": [["Ca", "4e", 0, 0, 0.1168], ["Al", "4d", 0, 0.5, 0.25], ["Sn", "4c", 0, 0.5, 0], ["Sn", "4e", 0, 0, 0.3298]], "relaxed_in": "r²SCAN", "starting_structure": "a calculated one from the Alexandria database"}, "ground_state": {"method": "r²SCAN", "program": "dft", "energy_above_hull_meV_per_atom": 103, "magnetic_order": "none"}, "notes_on_the_results": {"notes": ["By Löwdin's projections, Sn1's valence shell holds 1.49 s and 2.76 p electrons, of which the p orbital along the axis of Vzz holds 1.14 electrons, and the two across it 0.81 each on average; Sn2's valence shell holds 1.40 s and 3.01 p electrons, of which the p orbital along the axis of Vzz holds 0.98 electrons, and the two across it 1.01 each on average. These counts move charge from anions to cations, so they compare only between sites with like neighbours, and to about 0.03 electron. In our tests such counts followed large changes of a gradient, but not always those of about 10%. In a few test crystals an s electron was worth about +3.6 mm/s of shift, and a p electron −0.4."]}, "run_times": {"this_property": ["r²SCAN single point with electric field gradients (8 atoms, 2,048 k-points): 11 s on 16 vCPUs (AMD EPYC).", "r²SCAN single point with electric field gradients (8 atoms, 1,125 k-points): 20 s on 4 vCPUs (AMD EPYC).", "r²SCAN single point (8 atoms, 512 k-points): 16 s on 4 vCPUs (AMD EPYC).", "Together these used 5.3 vCPU-minutes."]}}